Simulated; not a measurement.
{"formula": "AgScSe2", "space_group": "P2_12_12_1", "property": "effective masses", "method": {"name": "r²SCAN without spin–orbit coupling or phonons, as the bare bands' conductivity masses, averaged over each edge's carriers at 300 K", "program": "The DFT code and BoltzTraP2 26.3.1", "known_error": "In our tests against HSE06 with spin–orbit coupling, r²SCAN's mean masses were 8% off for the electrons of 12 semiconductors and 13% off for the holes of nine, which were mostly too light."}, "notes": ["A carrier's mass is the harmonic mean over directions.", "The distance to the next band is the least at one k-point, among the states within 0.1 eV of the edge.", "The remaining notes are on the crystal's structure and ground state.", "A real form can lie above another if it is made at high pressure or temperature. DFT can also misrank two forms, as r²SCAN puts rutile above anatase, and hcp Co above bcc.", "r²SCAN puts Cu's and Ag's filled d levels too high, so such a compound's gap is typically 0.6 to 1.1 eV too narrow, and can close."], "caution": "The crystal's structure or ground state is in some doubt; see the notes after the results.", "structure": {"cell": {"a": 3.988, "b": 6.775, "c": 13.224}, "sites": [["Ag", "4a", 0.0245, 0.2133, 0.3811], ["Sc", "4a", 0.2254, 0.7196, 0.3698], ["Se", "4a", 0.224, 0.5765, 0.7252], ["Se", "4a", 0.2303, 0.9709, 0.531]], "relaxed_in": "r²SCAN", "starting_structure": "a calculated one from the Materials Project"}, "values": {"electron_mass_mₑ": 1.4, "electron_masses_by_direction_mₑ": {"along a": 0.57, "along c": 4.3, "along b": 5.3}, "electron_density_of_states_mass_mₑ": 2.9, "effective_density_of_conduction_states_at_300_K_per_cm3": 1.2e+20, "conduction_bottom_at": "Γ", "distance_to_the_next_conduction_band_eV": 0.0, "hole_mass_mₑ": 0.63, "hole_masses_by_direction_mₑ": {"along b": 0.41, "along c": 0.69, "along a": 1.2}, "hole_density_of_states_mass_mₑ": 0.69, "effective_density_of_valence_states_at_300_K_per_cm3": 1.4e+19, "valence_top_at": "Γ", "distance_to_the_next_valence_band_eV": 0.23}, "ground_state": {"method": "r²SCAN", "program": "dft", "energy_above_hull_meV_per_atom": 18, "magnetic_order": "none"}, "notes_on_the_results": {"notes": ["The remaining notes are on the crystal's structure and ground state.", "Another structure of this formula, one from the Materials Project in space group P-3m1, lies 18 meV per atom below the crystal."]}, "run_times": {"this_property": ["r²SCAN single point with band energies, 6 runs (16 atoms, 24 k-points): from 13 s (bands at 40 k-points) to 1.7 min (bands at 320 k-points) on 16 vCPUs, summing to 4.9 min.", "r²SCAN single point with band energies (16 atoms, 24 k-points, bands at 1 k-point): 17 s on 4 vCPUs (AMD EPYC).", "BoltzTraP2, band interpolation and Boltzmann transport (16 atoms, 8 bands, 511 irreducible k-points): 16 s on 4 vCPUs (Intel Xeon).", "Together these used 81 vCPU-minutes."]}}